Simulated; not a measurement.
{"material": "amorphous Ta₅₄Ti₃₆Si₁₀ oxide", "nominal_atomic_percent": {"O": 69.42, "Si": 3.06, "Ta": 16.51, "Ti": 11.01}, "how_its_cells_were_made": "The learned potential PET-MAD-S 1.6 cooled 6 melts of about 99 atoms (starting temperature 4100 to 4400 K) at 90 to 98 K/ps, with its pressure corrected to DFT's, to 45% of their starting temperature, and then to 300 K in a few ps. VASP, in r²SCAN+rVV10 without spin, then relaxed each glass's atoms and volume at 0 K. Springs kept the hot anions from pairing. So fast a quench leaves more disorder than a real glass has, and the composition may really crystallise or unmix.", "cell": "Number 1 of 6. One cell's values scatter about the glass's.", "atoms_in_the_cell": {"O": 68, "Si": 3, "Ta": 16, "Ti": 11}, "structure": {"method": "A learned potential's quench, last relaxed in r²SCAN+rVV10 by our DFT code.", "cubic_cell_side_angstrom": 10.788, "positions_angstrom": {"O": [[0.25, 8.38, 1.37], [9.98, 0.43, 1.64], [10.06, 1.17, 6.3], [1.86, 0.89, 0.66], [8.46, 6.4, 1.45], [9.37, 2.51, 0.15], [7.16, 0.38, 2.54], [4.64, 10.56, 1.2], [0.52, 7.04, 9.68], [4.63, 10.35, 7.05], [3.47, 1.44, 3.21], [4.81, 7.6, 9.66], [8.55, 8.01, 9.89], [5.18, 2.52, 8.94], [0.51, 1.56, 9.14], [7.06, 5.8, 8.6], [1.3, 5.95, 1.7], [5.08, 6.56, 3.67], [2.55, 3.79, 8.32], [6.68, 8.43, 7.91], [6.48, 4.86, 1.03], [3.4, 1.8, 6.85], [0.68, 1.89, 4.04], [8.58, 8.95, 2.7], [6.82, 4.61, 3.91], [8.07, 10.12, 0.2], [8.91, 4.8, 9.96], [1.45, 10.38, 2.95], [6.99, 1.56, 10.3], [6.5, 8.52, 4.78], [5.69, 10.12, 9.83], [9.54, 0.09, 4.02], [2.69, 6.02, 10.31], [4.05, 4.34, 2.69], [0.74, 4.18, 10.53], [10.68, 4.59, 8.18], [4.06, 4.31, 5.63], [2.54, 6.6, 4.51], [0.44, 8.41, 7.05], [2.02, 10.44, 7.87], [6.27, 6.23, 6.23], [9.23, 6.89, 7.46], [5.3, 10.4, 4.16], [6.26, 8.2, 1.09], [0.15, 8.47, 4.33], [9.11, 9.76, 8.19], [8.65, 6.66, 4.47], [2.62, 9.11, 10.39], [4.65, 5.15, 8.15], [6.19, 2.83, 6.71], [3.47, 7.78, 1.46], [4.2, 7.66, 6.63], [8.7, 9.22, 5.67], [0.14, 9.62, 9.79], [7.69, 2.87, 1.86], [2.25, 6.47, 7.6], [7.45, 0.7, 5.38], [8.96, 2.64, 4.42], [8.18, 4.42, 6.28], [3.55, 0.73, 9.34], [5.11, 2.21, 1.2], [10.04, 4.37, 1.95], [1.65, 3.3, 2.01], [7.27, 0.43, 7.92], [0.48, 6.3, 5.69], [2.85, 9.21, 5.28], [5.93, 2.35, 3.78], [8.6, 2.92, 8.34]], "Si": [[10.08, 1.48, 4.69], [0.76, 4.47, 1.4], [3.41, 0.43, 7.69]], "Ta": [[1.6, 10.73, 9.79], [8.07, 8.17, 0.99], [9.87, 7.47, 5.65], [8.33, 1.05, 1.07], [1.8, 1.46, 2.5], [4.22, 3.47, 7.35], [1.83, 7.42, 0.57], [5.49, 6.84, 8.07], [7.29, 3.13, 5.11], [8.43, 4.51, 0.94], [10.61, 9.54, 2.82], [5.74, 3.65, 2.25], [2.05, 7.57, 6.06], [1.64, 5.32, 8.92], [6.73, 6.62, 4.58], [10.27, 3.05, 9.37]], "Ti": [[4.59, 9.25, 5.63], [8.74, 10.75, 6.68], [4.56, 8.74, 0.31], [10.23, 8.22, 8.74], [5.14, 0.72, 2.8], [7.52, 10.11, 4.16], [5.11, 0.98, 10.45], [6.93, 2.12, 8.45], [7.4, 9.55, 9.07], [8.59, 5.17, 7.94], [3.8, 5.39, 4.16]]}}, "density": {"method": "The volume that VASP's r²SCAN+rVV10 gave after the learned potential's quench.", "known_error": "It was 4% from the measured density (root mean square) in 45 oxide glasses and dense films.", "g_per_cm3": 6.08}, "thermal_conductivity": {"method": "Calculated by the harmonic theory of Allen and Feldman, in r²SCAN+rVV10 without spin, by our plane-wave PAW DFT code. That relaxed the cell's atoms again at its volume, to 0.003 eV/Å, and found its force constants by perturbation theory, at 500 eV and Γ. They were interpolated to 4×4×4 wavevectors, with the long-ranged forces of the Born charges. A mode's diffusivity sums its couplings to the others by the heat flux, and we gave that sum's delta function a Gaussian's standard deviation of 1.2 meV, which is four spacings of the lower half of the modes. The modes have Bose–Einstein statistics, and the structure is frozen at every temperature. Anharmonicity, the long free paths of sound waves, any electrons' heat and a film's interfaces are left out.", "known_error": "It usually reads low, and it failed its check on films. For about 55 bulk oxide glasses at room temperature, it gave a median 0.8 of the measured value, and 0.65 to 1.1 for eight in ten. About a quarter of those were measured as diffusivities, which we multiplied by our own heat capacities. For 19 oxide and nitride films the median was 0.8 too, but that range was 0.5 to 1.6, and it predicted the changes between one laboratory's films no better than assuming none. In–Zn and In–Ga–Zn oxides read 0.45 to 0.75, and no oxide of Hf or Zr could be checked. Other temperatures are nearly unchecked, and the cold values can be much lower still, as Si₃N₄'s was at 100 K.", "at_300_k_w_per_m_k": 0.757, "along_x_y_and_z_at_300_k_w_per_m_k": [0.718, 0.812, 0.741], "by_temperature_w_per_m_k": {"100 K": 0.345, "150 K": 0.496, "200 K": 0.609, "250 K": 0.694, "300 K": 0.757, "400 K": 0.84, "500 K": 0.889, "600 K": 0.919}}, "dielectric_response": {"method": "Perturbation theory in r²SCAN+rVV10 by our DFT code, on a shifted 2×2×2 mesh, with the ions' part from the harmonic modes at Γ. One soft mode can dominate that part in a cell.", "known_error": "These weren't themselves checked against measurements. In 356 oxide cells both constants were a median 2% above those of a method in VASP, whose static constant erred by about 25% against measured oxides. That one was 1.6 to 1.8 times too high for five of nine films with much La or Zr, and only 0.4 to 0.6 of the four highest measured constants, those of Nb₂O₅, SrTa₂O₆, LaLuO₃ and a bismuth borate.", "electronic_dielectric_constant": 4.56, "static_dielectric_constant": 23.4, "mean_born_charges_e": {"O": -2.49, "Si": 3.86, "Ta": 6.34, "Ti": 5.1}}, "run_times": ["r²SCAN+rVV10 relaxation, perturbation theory with a field and Allen–Feldman sums in our DFT code (98 atoms): 519 s on 16 vCPUs (AMD EPYC)."]}